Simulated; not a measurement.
{"material": "amorphous Ho₀.₆Dy₀.₄O₁.₅ on GaN", "family": "amorphous insulators on GaN and silicon carbide", "design": {"channel": "GaN", "host": "Ho", "guest": "Dy", "share": 0.4, "nitrogen": 0}, "what": "one periodic stack of amorphous Ho₀.₆Dy₀.₄O₁.₅ and GaN(0001), with two interfaces", "formula": "Dy16Ga120Ho24H18N120O69", "method": "Quenched from the melt with the learned potential PET-MAD, and partly relaxed in r²SCAN (our DFT code) with the channel's inner planes held. The barriers use this stack's line-up, HSE06 edges for the channel, and dielectric-dependent PBE0 edges for the vibrating glass. The channel is two mirrored halves, whose backs are capped with hydrogen and face each other across a gap.", "check_against_measurements": {"summary": "Barriers for holes were compared with 18 photoemission values from three groups, mostly of simple oxides on GaN. A change of insulator within one group's values was 0.63 eV off, against 1.03 eV for predicting no change, but among the metal oxides alone it was hardly better than predicting no change. Barriers for electrons failed the same check (1.6 eV off, no better than no change), and oxynitrides, the interface's own dipole and the other properties are unchecked.", "properties": {"barrier for holes": {"bar": "missed, with an error in a change of 0.63 eV, where 0.5 was allowed and predicting no change gives 1.03", "least_change_taken_as_resolved": "0.65 eV"}}, "failed": {"barrier for electrons": "an error in a change of 1.63 eV, against a bar of 0.50 and 1.60 for predicting no change"}}, "known_limit": "Against 12 measured cases on GaN and SiC, ten of this method's conduction edges were within about 0.8 eV, as often high as low. MgO's was about 3 eV too low, and that of an oxide of Al and Ti 1.5 eV too high. So a change in the barrier for electrons between insulators was no better than predicting none. Where our DFT code holds a lanthanide's 4f shell in the core, it uses pslibrary's PAW files with an added f projector. That projector was set by agreement with VASP, so a repeat in VASP isn't wholly independent.", "caveats": ["The learned potential treated Dy as Y. DFT has Dy with its 4f shell in the core, so the edges leave out any 4f levels.", "The learned potential treated Ho as Y. DFT has Ho with its 4f shell in the core, so the edges leave out any 4f levels.", "By our own rule, a cell is partly crystallised if its cations' strongest Bragg peak is over half a perfect crystal's. Glassy ones have 0.15 to 0.4 of it, and some lie between.", "The hybrid's gaps of these glasses can miss those of real films by about 2 eV either way. Silica's is 9.9 eV against a measured 8.9 (Afanas'ev and Stesmans, 2000), and MgO's barriers on GaN are 2.3 eV for holes and 0.1 for electrons, against a measured 1.2 and 2.8 (Supardan and colleagues, 2019)."], "quench_ps": 13.8, "partly_crystallised": false, "strongest_bragg_peak_of_the_cations": 0.35, "barriers_ev": {"electrons": 0.351, "holes": 1.867}, "r2scan_gap_at_one_k_point_ev": 2.317, "largest_force_left_ev_angstrom": 0.1, "structure_from_learned_potential": {"lattice_angstrom": [[9.567, 5.524, 0.0], [-9.567, 5.524, 0.0], [0.0, 0.0, 45.746]], "sites_fractional": [["Ga", 0.0025, 0.502, 0.6144], ["Ga", 0.1708, 0.8359, 0.6134], ["Ga", 0.9905, 0.9869, 0.6136], ["Ga", 0.1627, 0.3321, 0.6133], ["Ga", 0.3406, 0.6638, 0.6132], ["Ga", 0.3283, 0.1671, 0.6154], ["Ga", 0.5045, 0.4976, 0.6135], ["Ga", 0.6633, 0.8363, 0.6095], ["Ga", 0.4961, 0.0028, 0.6129], ["Ga", 0.6714, 0.3286, 0.6151], ["Ga", 0.8318, 0.6607, 0.6136], ["Ga", 0.8315, 0.1593, 0.6143], ["N", 0.1715, 0.6669, 0.6003], ["N", 0.3306, 0.0036, 0.599], ["N", 0.1587, 0.1611, 0.6003], ["N", 0.3352, 0.4944, 0.5993], ["N", 0.495, 0.835, 0.598], ["N", 0.5024, 0.3289, 0.6009], ["N", 0.6676, 0.667, 0.5991], ["N", 0.8342, 0.9988, 0.598], ["N", 0.668, 0.1638, 0.5994], ["N", 0.834, 0.497, 0.5996], ["N", 0.9994, 0.8264, 0.5994], ["N", 0.9963, 0.332, 0.5999], ["Ga", 0.1672, 0.6666, 0.5572], ["Ga", 0.333, 0.0008, 0.5567], ["Ga", 0.1658, 0.1657, 0.5574], ["Ga", 0.3336, 0.4991, 0.5567], ["Ga", 0.4985, 0.8337, 0.556], ["Ga", 0.5003, 0.3321, 0.5575], ["Ga", 0.667, 0.6662, 0.5565], ["Ga", 0.8344, 0.001, 0.556], ["Ga", 0.6672, 0.1666, 0.557], ["Ga", 0.8333, 0.4993, 0.557], ["Ga", 1.0, 0.8324, 0.5568], ["Ga", 0.9992, 0.3331, 0.5571], ["N", 0.0, 0.5, 0.5426], ["N", 0.1667, 0.8333, 0.5426], ["N", 0.0, 0.0, 0.5426], ["N", 0.1667, 0.3333, 0.5426], ["N", 0.3333, 0.6667, 0.5426], ["N", 0.3333, 0.1667, 0.5426], ["N", 0.5, 0.5, 0.5426], ["N", 0.6667, 0.8333, 0.5426], ["N", 0.5, 0.0, 0.5426], ["N", 0.6667, 0.3333, 0.5426], ["N", 0.8333, 0.6667, 0.5426], ["N", 0.8333, 0.1667, 0.5426], ["Ga", 0.0, 0.5, 0.4998], ["Ga", 0.1667, 0.8333, 0.4998], ["Ga", 0.0, 0.0, 0.4998], ["Ga", 0.1667, 0.3333, 0.4998], ["Ga", 0.3333, 0.6667, 0.4998], ["Ga", 0.3333, 0.1667, 0.4998], ["Ga", 0.5, 0.5, 0.4998], ["Ga", 0.6667, 0.8333, 0.4998], ["Ga", 0.5, 0.0, 0.4998], ["Ga", 0.6667, 0.3333, 0.4998], ["Ga", 0.8333, 0.6667, 0.4998], ["Ga", 0.8333, 0.1667, 0.4998], ["N", 0.1667, 0.6667, 0.4858], ["N", 0.3333, 1.0, 0.4858], ["N", 0.1667, 0.1667, 0.4858], ["N", 0.3333, 0.5, 0.4858], ["N", 0.5, 0.8333, 0.4858], ["N", 0.5, 0.3333, 0.4858], ["N", 0.6667, 0.6667, 0.4858], ["N", 0.8333, 1.0, 0.4858], ["N", 0.6667, 0.1667, 0.4858], ["N", 0.8333, 0.5, 0.4858], ["N", 0.0, 0.8333, 0.4858], ["N", 1.0, 0.3333, 0.4858], ["Ga", 0.1667, 0.6667, 0.443], ["Ga", 0.3333, 1.0, 0.443], ["Ga", 0.1667, 0.1667, 0.443], ["Ga", 0.3333, 0.5, 0.443], ["Ga", 0.5, 0.8333, 0.443], ["Ga", 0.5, 0.3333, 0.443], ["Ga", 0.6667, 0.6667, 0.443], ["Ga", 0.8333, 1.0, 0.443], ["Ga", 0.6667, 0.1667, 0.443], ["Ga", 0.8333, 0.5, 0.443], ["Ga", 0.0, 0.8333, 0.443], ["Ga", 1.0, 0.3333, 0.443], ["N", 0.0, 0.5, 0.429], ["N", 0.1667, 0.8333, 0.429], ["N", 0.0, 0.0, 0.429], ["N", 0.1667, 0.3333, 0.429], ["N", 0.3333, 0.6667, 0.429], ["N", 0.3333, 0.1667, 0.429], ["N", 0.5, 0.5, 0.429], ["N", 0.6667, 0.8333, 0.429], ["N", 0.5, 0.0, 0.429], ["N", 0.6667, 0.3333, 0.429], ["N", 0.8333, 0.6667, 0.429], ["N", 0.8333, 0.1667, 0.429], ["Ga", 0.0, 0.5, 0.3862], ["Ga", 0.1667, 0.8333, 0.3862], ["Ga", 0.0, 0.0, 0.3862], ["Ga", 0.1667, 0.3333, 0.3862], ["Ga", 0.3333, 0.6667, 0.3862], ["Ga", 0.3333, 0.1667, 0.3862], ["Ga", 0.5, 0.5, 0.3862], ["Ga", 0.6667, 0.8333, 0.3862], ["Ga", 0.5, 0.0, 0.3862], ["Ga", 0.6667, 0.3333, 0.3862], ["Ga", 0.8333, 0.6667, 0.3862], ["Ga", 0.8333, 0.1667, 0.3862], ["N", 0.1667, 0.6667, 0.3722], ["N", 0.3333, 1.0, 0.3722], ["N", 0.1667, 0.1667, 0.3722], ["N", 0.3333, 0.5, 0.3722], ["N", 0.5, 0.8333, 0.3722], ["N", 0.5, 0.3333, 0.3722], ["N", 0.6667, 0.6667, 0.3722], ["N", 0.8333, 1.0, 0.3722], ["N", 0.6667, 0.1667, 0.3722], ["N", 0.8333, 0.5, 0.3722], ["N", 0.0, 0.8333, 0.3722], ["N", 1.0, 0.3333, 0.3722], ["H", 0.3333, 1.0, 0.35], ["H", 0.1667, 0.1667, 0.35], ["H", 0.3333, 0.5, 0.35], ["H", 0.5, 0.8333, 0.35], ["H", 0.6667, 0.6667, 0.35], ["H", 0.6667, 0.1667, 0.35], ["H", 0.8333, 0.5, 0.35], ["H", 0.0, 0.8333, 0.35], ["H", 1.0, 0.3333, 0.35], ["Ga", 0.0053, 0.498, 0.0012], ["Ga", 0.1681, 0.829, 0.0002], ["Ga", 0.0061, 0.0018, 0.0004], ["Ga", 0.1699, 0.3311, 0.9999], ["Ga", 0.3401, 0.6689, 0.9988], ["Ga", 0.3377, 0.1622, 0.9988], ["Ga", 0.5017, 0.4994, 0.0019], ["Ga", 0.6759, 0.8343, 0.0006], ["Ga", 0.5061, 0.9997, 0.999], ["Ga", 0.6685, 0.3395, 0.0002], ["Ga", 0.835, 0.6675, 0.9997], ["Ga", 0.8354, 0.1668, 0.9983], ["N", 0.1726, 0.6654, 0.0142], ["N", 0.3372, 0.9955, 0.0135], ["N", 0.1737, 0.1674, 0.0139], ["N", 0.3336, 0.4999, 0.014], ["N", 0.5074, 0.8351, 0.0136], ["N", 0.4994, 0.3304, 0.0144], ["N", 0.6703, 0.6663, 0.0148], ["N", 0.8393, 0.0042, 0.014], ["N", 0.6691, 0.1698, 0.0129], ["N", 0.8379, 0.5021, 0.0139], ["N", 0.0025, 0.8324, 0.0139], ["N", 0.0024, 0.3295, 0.0139], ["Ga", 0.168, 0.6667, 0.0566], ["Ga", 0.334, 0.9995, 0.0563], ["Ga", 0.168, 0.167, 0.0565], ["Ga", 0.3328, 0.5002, 0.0566], ["Ga", 0.5007, 0.8336, 0.0563], ["Ga", 0.4994, 0.3322, 0.0568], ["Ga", 0.6675, 0.6669, 0.0571], ["Ga", 0.8343, 0.0011, 0.0565], ["Ga", 0.6671, 0.167, 0.0561], ["Ga", 0.8339, 0.5005, 0.0566], ["Ga", 0.0002, 0.8331, 0.0566], ["Ga", 0.0001, 0.3322, 0.0565], ["N", 0.0, 0.5, 0.0708], ["N", 0.1667, 0.8333, 0.0708], ["N", 0.0, 0.0, 0.0708], ["N", 0.1667, 0.3333, 0.0708], ["N", 0.3333, 0.6667, 0.0708], ["N", 0.3333, 0.1667, 0.0708], ["N", 0.5, 0.5, 0.0708], ["N", 0.6667, 0.8333, 0.0708], ["N", 0.5, 0.0, 0.0708], ["N", 0.6667, 0.3333, 0.0708], ["N", 0.8333, 0.6667, 0.0708], ["N", 0.8333, 0.1667, 0.0708], ["Ga", 0.0, 0.5, 0.1135], ["Ga", 0.1667, 0.8333, 0.1135], ["Ga", 0.0, 0.0, 0.1135], ["Ga", 0.1667, 0.3333, 0.1135], ["Ga", 0.3333, 0.6667, 0.1135], ["Ga", 0.3333, 0.1667, 0.1135], ["Ga", 0.5, 0.5, 0.1135], ["Ga", 0.6667, 0.8333, 0.1135], ["Ga", 0.5, 0.0, 0.1135], ["Ga", 0.6667, 0.3333, 0.1135], ["Ga", 0.8333, 0.6667, 0.1135], ["Ga", 0.8333, 0.1667, 0.1135], ["N", 0.1667, 0.6667, 0.1275], ["N", 0.3333, 1.0, 0.1275], ["N", 0.1667, 0.1667, 0.1275], ["N", 0.3333, 0.5, 0.1275], ["N", 0.5, 0.8333, 0.1275], ["N", 0.5, 0.3333, 0.1275], ["N", 0.6667, 0.6667, 0.1275], ["N", 0.8333, 1.0, 0.1275], ["N", 0.6667, 0.1667, 0.1275], ["N", 0.8333, 0.5, 0.1275], ["N", 0.0, 0.8333, 0.1275], ["N", 1.0, 0.3333, 0.1275], ["Ga", 0.1667, 0.6667, 0.1703], ["Ga", 0.3333, 1.0, 0.1703], ["Ga", 0.1667, 0.1667, 0.1703], ["Ga", 0.3333, 0.5, 0.1703], ["Ga", 0.5, 0.8333, 0.1703], ["Ga", 0.5, 0.3333, 0.1703], ["Ga", 0.6667, 0.6667, 0.1703], ["Ga", 0.8333, 1.0, 0.1703], ["Ga", 0.6667, 0.1667, 0.1703], ["Ga", 0.8333, 0.5, 0.1703], ["Ga", 0.0, 0.8333, 0.1703], ["Ga", 1.0, 0.3333, 0.1703], ["N", 0.0, 0.5, 0.1843], ["N", 0.1667, 0.8333, 0.1843], ["N", 0.0, 0.0, 0.1843], ["N", 0.1667, 0.3333, 0.1843], ["N", 0.3333, 0.6667, 0.1843], ["N", 0.3333, 0.1667, 0.1843], ["N", 0.5, 0.5, 0.1843], ["N", 0.6667, 0.8333, 0.1843], ["N", 0.5, 0.0, 0.1843], ["N", 0.6667, 0.3333, 0.1843], ["N", 0.8333, 0.6667, 0.1843], ["N", 0.8333, 0.1667, 0.1843], ["Ga", 0.0, 0.5, 0.2271], ["Ga", 0.1667, 0.8333, 0.2271], ["Ga", 0.0, 0.0, 0.2271], ["Ga", 0.1667, 0.3333, 0.2271], ["Ga", 0.3333, 0.6667, 0.2271], ["Ga", 0.3333, 0.1667, 0.2271], ["Ga", 0.5, 0.5, 0.2271], ["Ga", 0.6667, 0.8333, 0.2271], ["Ga", 0.5, 0.0, 0.2271], ["Ga", 0.6667, 0.3333, 0.2271], ["Ga", 0.8333, 0.6667, 0.2271], ["Ga", 0.8333, 0.1667, 0.2271], ["N", 0.1667, 0.6667, 0.2411], ["N", 0.3333, 1.0, 0.2411], ["N", 0.1667, 0.1667, 0.2411], ["N", 0.3333, 0.5, 0.2411], ["N", 0.5, 0.8333, 0.2411], ["N", 0.5, 0.3333, 0.2411], ["N", 0.6667, 0.6667, 0.2411], ["N", 0.8333, 1.0, 0.2411], ["N", 0.6667, 0.1667, 0.2411], ["N", 0.8333, 0.5, 0.2411], ["N", 0.0, 0.8333, 0.2411], ["N", 1.0, 0.3333, 0.2411], ["H", 0.3333, 1.0, 0.2634], ["H", 0.1667, 0.1667, 0.2634], ["H", 0.3333, 0.5, 0.2634], ["H", 0.5, 0.8333, 0.2634], ["H", 0.6667, 0.6667, 0.2634], ["H", 0.6667, 0.1667, 0.2634], ["H", 0.8333, 0.5, 0.2634], ["H", 0.0, 0.8333, 0.2634], ["H", 1.0, 0.3333, 0.2634], ["Ho", 0.4197, 0.3548, 0.7451], ["Dy", 0.3983, 0.0648, 0.7987], ["O", 0.5136, 0.136, 0.8992], ["O", 0.6613, 0.3628, 0.9598], ["O", 0.9061, 0.8858, 0.8483], ["O", 0.8196, 0.6484, 0.6544], ["Ho", 0.2949, 0.7234, 0.7426], ["O", 0.5282, 0.5355, 0.71], ["O", 0.7361, 0.9087, 0.8965], ["O", 0.6166, 0.213, 0.7936], ["Dy", 0.4728, 0.7187, 0.8042], ["O", 0.1821, 0.845, 0.6543], ["O", 0.5282, 0.5079, 0.654], ["Ho", 0.8494, 0.8285, 0.8019], ["O", 0.1817, 0.4951, 0.9032], ["Ho", 0.3265, 0.9589, 0.9328], ["O", 0.3317, 0.1245, 0.761], ["O", 0.5168, 0.2602, 0.7133], ["O", 0.2169, 0.538, 0.7109], ["Ho", 0.662, 0.448, 0.687], ["Ho", 0.0888, 0.1423, 0.6766], ["O", 0.3915, 0.8708, 0.7056], ["Ho", 0.1265, 0.9253, 0.8622], ["Ho", 0.0023, 0.8018, 0.6819], ["Dy", 0.6765, 0.2589, 0.7441], ["O", 0.1523, 0.3355, 0.6539], ["O", 0.9303, 0.9391, 0.7611], ["Dy", 0.927, 0.6177, 0.7444], ["O", 0.8278, 0.1406, 0.6548], ["O", 0.0115, 0.493, 0.9612], ["O", 0.8637, 0.238, 0.7653], ["O", 0.1429, 0.9519, 0.908], ["O", 0.9599, 0.9462, 0.6539], ["Ho", 0.0942, 0.6321, 0.8084], ["O", 0.2554, 0.2937, 0.7135], ["O", 0.0858, 0.553, 0.7649], ["O", 0.4235, 0.2978, 0.8194], ["O", 0.162, 0.8036, 0.9599], ["Dy", 0.2742, 0.6492, 0.8706], ["O", 0.8354, 0.6729, 0.9001], ["O", 0.2522, 0.5422, 0.8265], ["O", 0.9885, 0.1646, 0.7188], ["O", 0.3742, 0.6816, 0.9589], ["Dy", 0.6708, 0.2117, 0.935], ["Dy", 0.2109, 0.6833, 0.6763], ["O", 0.2046, 0.2913, 0.7727], ["Dy", 0.0031, 0.3313, 0.9304], ["O", 0.1016, 0.7243, 0.716], ["Dy", 0.2188, 0.3156, 0.8203], ["Ho", 0.5267, 0.9873, 0.8669], ["O", 0.1887, 0.1507, 0.857], ["O", 0.6738, 0.86, 0.7803], ["O", 0.707, 0.3323, 0.6553], ["Ho", 0.0974, 0.3682, 0.7444], ["Ho", 0.8596, 0.5174, 0.8706], ["O", 0.3355, 0.1314, 0.959], ["Dy", 0.8786, 0.3239, 0.6783], ["Dy", 0.8715, 0.8748, 0.9307], ["O", 0.1445, 0.003, 0.703], ["Ho", 0.1888, 0.1598, 0.9308], ["O", 0.9627, 0.7155, 0.7912], ["Dy", 0.6835, 0.7211, 0.674], ["Dy", 0.6394, 0.688, 0.7441], ["O", 0.8561, 0.4032, 0.9091], ["Ho", 0.9901, 0.6403, 0.9364], ["Ho", 0.6296, 0.5023, 0.9291], ["O", 0.3021, 0.1739, 0.6552], ["O", 0.3334, 0.8217, 0.7903], ["Ho", 0.1295, 0.0848, 0.7445], ["O", 0.9986, 0.2171, 0.8262], ["O", 0.8143, 0.6856, 0.7131], ["O", 0.7054, 0.129, 0.714], ["O", 0.4853, 0.0268, 0.6525], ["O", 0.5387, 0.6374, 0.9082], ["O", 0.71, 0.8463, 0.9608], ["Ho", 0.3439, 0.5012, 0.9333], ["O", 0.0047, 0.1522, 0.9084], ["O", 0.6484, 0.8524, 0.6487], ["Ho", 0.5517, 0.8315, 0.9322], ["O", 0.8678, 0.4543, 0.8245], ["O", 0.6387, 0.4463, 0.8634], ["O", 0.5211, 0.0009, 0.9571], ["O", 0.8265, 0.1821, 0.9579], ["Ho", 0.6673, 0.7176, 0.8686], ["Ho", 0.9181, 0.0845, 0.8656], ["O", 0.3907, 0.3368, 0.9096], ["O", 0.3876, 0.8364, 0.9013], ["O", 0.0971, 0.6925, 0.8582], ["O", 0.5007, 0.7777, 0.8517], ["O", 0.1722, 0.327, 0.9584], ["O", 0.3587, 0.6497, 0.6534], ["O", 0.5036, 0.505, 0.9624], ["O", 0.8255, 0.4267, 0.7161], ["O", 0.653, 0.4836, 0.7631], ["O", 0.6469, 0.6495, 0.8192], ["Dy", 0.6058, 0.9697, 0.6805], ["O", 0.0174, 0.5171, 0.6551], ["Ho", 0.3595, 0.0601, 0.6856], ["Ho", 0.798, 0.0302, 0.7436], ["Ho", 0.6436, 0.4438, 0.8114], ["O", 0.3567, 0.0167, 0.8465], ["O", 0.4215, 0.6153, 0.7609], ["O", 0.835, 0.6702, 0.9583], ["Ho", 0.4258, 0.2483, 0.8694], ["Dy", 0.8246, 0.2434, 0.8124], ["Dy", 0.3389, 0.4681, 0.6806], ["O", 0.7372, 0.1148, 0.8518], ["O", 0.6747, 0.8494, 0.712], ["O", 0.0243, 0.0089, 0.9607]]}, "structure_after_r2scan": {"lattice_angstrom": [[9.567, 5.524, 0.0], [-9.567, 5.524, 0.0], [0.0, 0.0, 45.746]], "sites_fractional": [["Ga", 0.9964, 0.4964, 0.6145], ["Ga", 0.167, 0.8357, 0.614], ["Ga", 0.9892, 0.9882, 0.6135], ["Ga", 0.1651, 0.3358, 0.6128], ["Ga", 0.3389, 0.6683, 0.6147], ["Ga", 0.3241, 0.1672, 0.6152], ["Ga", 0.5024, 0.5003, 0.6141], ["Ga", 0.6621, 0.8403, 0.6105], ["Ga", 0.4954, 0.0057, 0.6141], ["Ga", 0.6658, 0.3299, 0.6146], ["Ga", 0.8309, 0.6624, 0.6141], ["Ga", 0.8386, 0.163, 0.6137], ["N", 0.1674, 0.6657, 0.6016], ["N", 0.3288, 0.0034, 0.5996], ["N", 0.1564, 0.1625, 0.5999], ["N", 0.3364, 0.5015, 0.5998], ["N", 0.4932, 0.8373, 0.5988], ["N", 0.4982, 0.331, 0.6009], ["N", 0.6666, 0.6699, 0.5999], ["N", 0.8326, 0.9986, 0.5977], ["N", 0.6696, 0.1657, 0.6003], ["N", 0.8309, 0.4975, 0.5998], ["N", 0.9978, 0.8275, 0.5995], ["N", 0.9992, 0.3348, 0.599], ["Ga", 0.1669, 0.6664, 0.5577], ["Ga", 0.3327, 0.0007, 0.557], ["Ga", 0.1652, 0.1658, 0.5572], ["Ga", 0.334, 0.5005, 0.5569], ["Ga", 0.4982, 0.834, 0.5564], ["Ga", 0.4997, 0.3327, 0.5575], ["Ga", 0.6669, 0.6669, 0.5569], ["Ga", 0.8341, 0.0006, 0.5559], ["Ga", 0.6673, 0.1665, 0.5573], ["Ga", 0.8332, 0.4996, 0.5571], ["Ga", 0.9998, 0.8326, 0.5568], ["Ga", 0.9998, 0.3336, 0.5567], ["N", 0.0, 0.5, 0.5426], ["N", 0.1667, 0.8333, 0.5426], ["N", 0.0, 0.0, 0.5426], ["N", 0.1667, 0.3333, 0.5426], ["N", 0.3333, 0.6667, 0.5426], ["N", 0.3333, 0.1667, 0.5426], ["N", 0.5, 0.5, 0.5426], ["N", 0.6667, 0.8333, 0.5426], ["N", 0.5, 0.0, 0.5426], ["N", 0.6667, 0.3333, 0.5426], ["N", 0.8333, 0.6667, 0.5426], ["N", 0.8333, 0.1667, 0.5426], ["Ga", 0.0, 0.5, 0.4998], ["Ga", 0.1667, 0.8333, 0.4998], ["Ga", 0.0, 0.0, 0.4998], ["Ga", 0.1667, 0.3333, 0.4998], ["Ga", 0.3333, 0.6667, 0.4998], ["Ga", 0.3333, 0.1667, 0.4998], ["Ga", 0.5, 0.5, 0.4998], ["Ga", 0.6667, 0.8333, 0.4998], ["Ga", 0.5, 0.0, 0.4998], ["Ga", 0.6667, 0.3333, 0.4998], ["Ga", 0.8333, 0.6667, 0.4998], ["Ga", 0.8333, 0.1667, 0.4998], ["N", 0.1667, 0.6667, 0.4858], ["N", 0.3333, 1.0, 0.4858], ["N", 0.1667, 0.1667, 0.4858], ["N", 0.3333, 0.5, 0.4858], ["N", 0.5, 0.8333, 0.4858], ["N", 0.5, 0.3333, 0.4858], ["N", 0.6667, 0.6667, 0.4858], ["N", 0.8333, 1.0, 0.4858], ["N", 0.6667, 0.1667, 0.4858], ["N", 0.8333, 0.5, 0.4858], ["N", 0.0, 0.8333, 0.4858], ["N", 1.0, 0.3333, 0.4858], ["Ga", 0.1667, 0.6667, 0.443], ["Ga", 0.3333, 1.0, 0.443], ["Ga", 0.1667, 0.1667, 0.443], ["Ga", 0.3333, 0.5, 0.443], ["Ga", 0.5, 0.8333, 0.443], ["Ga", 0.5, 0.3333, 0.443], ["Ga", 0.6667, 0.6667, 0.443], ["Ga", 0.8333, 1.0, 0.443], ["Ga", 0.6667, 0.1667, 0.443], ["Ga", 0.8333, 0.5, 0.443], ["Ga", 0.0, 0.8333, 0.443], ["Ga", 1.0, 0.3333, 0.443], ["N", 0.0, 0.5, 0.429], ["N", 0.1667, 0.8333, 0.429], ["N", 0.0, 0.0, 0.429], ["N", 0.1667, 0.3333, 0.429], ["N", 0.3333, 0.6667, 0.429], ["N", 0.3333, 0.1667, 0.429], ["N", 0.5, 0.5, 0.429], ["N", 0.6667, 0.8333, 0.429], ["N", 0.5, 0.0, 0.429], ["N", 0.6667, 0.3333, 0.429], ["N", 0.8333, 0.6667, 0.429], ["N", 0.8333, 0.1667, 0.429], ["Ga", 0.0, 0.5, 0.3862], ["Ga", 0.1667, 0.8333, 0.3862], ["Ga", 0.0, 0.0, 0.3862], ["Ga", 0.1667, 0.3333, 0.3862], ["Ga", 0.3333, 0.6667, 0.3862], ["Ga", 0.3333, 0.1667, 0.3862], ["Ga", 0.5, 0.5, 0.3862], ["Ga", 0.6667, 0.8333, 0.3862], ["Ga", 0.5, 0.0, 0.3862], ["Ga", 0.6667, 0.3333, 0.3862], ["Ga", 0.8333, 0.6667, 0.3862], ["Ga", 0.8333, 0.1667, 0.3862], ["N", 0.1667, 0.6667, 0.3722], ["N", 0.3333, 1.0, 0.3722], ["N", 0.1667, 0.1667, 0.3722], ["N", 0.3333, 0.5, 0.3722], ["N", 0.5, 0.8333, 0.3722], ["N", 0.5, 0.3333, 0.3722], ["N", 0.6667, 0.6667, 0.3722], ["N", 0.8333, 1.0, 0.3722], ["N", 0.6667, 0.1667, 0.3722], ["N", 0.8333, 0.5, 0.3722], ["N", 0.0, 0.8333, 0.3722], ["N", 1.0, 0.3333, 0.3722], ["H", 0.3333, 1.0, 0.35], ["H", 0.1667, 0.1667, 0.35], ["H", 0.3333, 0.5, 0.35], ["H", 0.5, 0.8333, 0.35], ["H", 0.6667, 0.6667, 0.35], ["H", 0.6667, 0.1667, 0.35], ["H", 0.8333, 0.5, 0.35], ["H", 0.0, 0.8333, 0.35], ["H", 1.0, 0.3333, 0.35], ["Ga", 0.0036, 0.4991, 0.0011], ["Ga", 0.1661, 0.8293, 0.9995], ["Ga", 0.0041, 0.0024, 0.9999], ["Ga", 0.1685, 0.3325, 0.9997], ["Ga", 0.3389, 0.6693, 0.9987], ["Ga", 0.3361, 0.163, 0.9985], ["Ga", 0.5002, 0.4999, 0.0015], ["Ga", 0.6736, 0.8352, 0.0005], ["Ga", 0.5042, 0.0004, 0.9988], ["Ga", 0.6668, 0.3402, 0.9998], ["Ga", 0.8327, 0.6682, 0.9996], ["Ga", 0.8337, 0.1679, 0.998], ["N", 0.1715, 0.6666, 0.0139], ["N", 0.3352, 0.9959, 0.013], ["N", 0.172, 0.1681, 0.0135], ["N", 0.3326, 0.5006, 0.0139], ["N", 0.5057, 0.8361, 0.0134], ["N", 0.4982, 0.3311, 0.0142], ["N", 0.6685, 0.667, 0.0146], ["N", 0.8378, 0.0049, 0.0137], ["N", 0.6675, 0.1706, 0.0126], ["N", 0.8361, 0.5029, 0.0137], ["N", 0.0013, 0.8332, 0.0136], ["N", 0.0011, 0.3307, 0.0137], ["Ga", 0.1679, 0.667, 0.0565], ["Ga", 0.3337, 0.9994, 0.0561], ["Ga", 0.1678, 0.1671, 0.0563], ["Ga", 0.3327, 0.5002, 0.0565], ["Ga", 0.5005, 0.8338, 0.0563], ["Ga", 0.4993, 0.3324, 0.0567], ["Ga", 0.6673, 0.6669, 0.057], ["Ga", 0.8342, 0.0013, 0.0564], ["Ga", 0.6668, 0.1671, 0.056], ["Ga", 0.8335, 0.5006, 0.0565], ["Ga", 0.0002, 0.8332, 0.0564], ["Ga", 1.0, 0.3323, 0.0565], ["N", 0.0, 0.5, 0.0708], ["N", 0.1667, 0.8333, 0.0708], ["N", 0.0, 0.0, 0.0708], ["N", 0.1667, 0.3333, 0.0708], ["N", 0.3333, 0.6667, 0.0708], ["N", 0.3333, 0.1667, 0.0708], ["N", 0.5, 0.5, 0.0708], ["N", 0.6667, 0.8333, 0.0708], ["N", 0.5, 0.0, 0.0708], ["N", 0.6667, 0.3333, 0.0708], ["N", 0.8333, 0.6667, 0.0708], ["N", 0.8333, 0.1667, 0.0708], ["Ga", 0.0, 0.5, 0.1135], ["Ga", 0.1667, 0.8333, 0.1135], ["Ga", 0.0, 0.0, 0.1135], ["Ga", 0.1667, 0.3333, 0.1135], ["Ga", 0.3333, 0.6667, 0.1135], ["Ga", 0.3333, 0.1667, 0.1135], ["Ga", 0.5, 0.5, 0.1135], ["Ga", 0.6667, 0.8333, 0.1135], ["Ga", 0.5, 0.0, 0.1135], ["Ga", 0.6667, 0.3333, 0.1135], ["Ga", 0.8333, 0.6667, 0.1135], ["Ga", 0.8333, 0.1667, 0.1135], ["N", 0.1667, 0.6667, 0.1275], ["N", 0.3333, 1.0, 0.1275], ["N", 0.1667, 0.1667, 0.1275], ["N", 0.3333, 0.5, 0.1275], ["N", 0.5, 0.8333, 0.1275], ["N", 0.5, 0.3333, 0.1275], ["N", 0.6667, 0.6667, 0.1275], ["N", 0.8333, 1.0, 0.1275], ["N", 0.6667, 0.1667, 0.1275], ["N", 0.8333, 0.5, 0.1275], ["N", 0.0, 0.8333, 0.1275], ["N", 1.0, 0.3333, 0.1275], ["Ga", 0.1667, 0.6667, 0.1703], ["Ga", 0.3333, 1.0, 0.1703], ["Ga", 0.1667, 0.1667, 0.1703], ["Ga", 0.3333, 0.5, 0.1703], ["Ga", 0.5, 0.8333, 0.1703], ["Ga", 0.5, 0.3333, 0.1703], ["Ga", 0.6667, 0.6667, 0.1703], ["Ga", 0.8333, 1.0, 0.1703], ["Ga", 0.6667, 0.1667, 0.1703], ["Ga", 0.8333, 0.5, 0.1703], ["Ga", 0.0, 0.8333, 0.1703], ["Ga", 1.0, 0.3333, 0.1703], ["N", 0.0, 0.5, 0.1843], ["N", 0.1667, 0.8333, 0.1843], ["N", 0.0, 0.0, 0.1843], ["N", 0.1667, 0.3333, 0.1843], ["N", 0.3333, 0.6667, 0.1843], ["N", 0.3333, 0.1667, 0.1843], ["N", 0.5, 0.5, 0.1843], ["N", 0.6667, 0.8333, 0.1843], ["N", 0.5, 0.0, 0.1843], ["N", 0.6667, 0.3333, 0.1843], ["N", 0.8333, 0.6667, 0.1843], ["N", 0.8333, 0.1667, 0.1843], ["Ga", 0.0, 0.5, 0.2271], ["Ga", 0.1667, 0.8333, 0.2271], ["Ga", 0.0, 0.0, 0.2271], ["Ga", 0.1667, 0.3333, 0.2271], ["Ga", 0.3333, 0.6667, 0.2271], ["Ga", 0.3333, 0.1667, 0.2271], ["Ga", 0.5, 0.5, 0.2271], ["Ga", 0.6667, 0.8333, 0.2271], ["Ga", 0.5, 0.0, 0.2271], ["Ga", 0.6667, 0.3333, 0.2271], ["Ga", 0.8333, 0.6667, 0.2271], ["Ga", 0.8333, 0.1667, 0.2271], ["N", 0.1667, 0.6667, 0.2411], ["N", 0.3333, 1.0, 0.2411], ["N", 0.1667, 0.1667, 0.2411], ["N", 0.3333, 0.5, 0.2411], ["N", 0.5, 0.8333, 0.2411], ["N", 0.5, 0.3333, 0.2411], ["N", 0.6667, 0.6667, 0.2411], ["N", 0.8333, 1.0, 0.2411], ["N", 0.6667, 0.1667, 0.2411], ["N", 0.8333, 0.5, 0.2411], ["N", 0.0, 0.8333, 0.2411], ["N", 1.0, 0.3333, 0.2411], ["H", 0.3333, 1.0, 0.2634], ["H", 0.1667, 0.1667, 0.2634], ["H", 0.3333, 0.5, 0.2634], ["H", 0.5, 0.8333, 0.2634], ["H", 0.6667, 0.6667, 0.2634], ["H", 0.6667, 0.1667, 0.2634], ["H", 0.8333, 0.5, 0.2634], ["H", 0.0, 0.8333, 0.2634], ["H", 1.0, 0.3333, 0.2634], ["Ho", 0.4017, 0.3636, 0.7466], ["Dy", 0.3865, 0.0997, 0.8013], ["O", 0.5058, 0.1345, 0.8988], ["O", 0.6573, 0.3616, 0.9591], ["O", 0.8972, 0.8929, 0.8485], ["O", 0.8177, 0.6518, 0.655], ["Ho", 0.2485, 0.7268, 0.7421], ["O", 0.5191, 0.5327, 0.7115], ["O", 0.7254, 0.9128, 0.8966], ["O", 0.6033, 0.2178, 0.7939], ["Dy", 0.4534, 0.7076, 0.8034], ["O", 0.1643, 0.8344, 0.6551], ["O", 0.5228, 0.5175, 0.6549], ["Ho", 0.8398, 0.8327, 0.8024], ["O", 0.1798, 0.4984, 0.9034], ["Ho", 0.3213, 0.9621, 0.9322], ["O", 0.3131, 0.1332, 0.7613], ["O", 0.501, 0.2631, 0.7128], ["O", 0.2136, 0.5493, 0.7141], ["Ho", 0.6499, 0.452, 0.6881], ["Ho", 0.0714, 0.1512, 0.6752], ["O", 0.3554, 0.8705, 0.7069], ["Ho", 0.1181, 0.9289, 0.8615], ["Ho", 0.9947, 0.8109, 0.6832], ["Dy", 0.6516, 0.2511, 0.7438], ["O", 0.1742, 0.3491, 0.6529], ["O", 0.9101, 0.9357, 0.7601], ["Dy", 0.8976, 0.6025, 0.7459], ["O", 0.8773, 0.1623, 0.6531], ["O", 0.0068, 0.4958, 0.9611], ["O", 0.8381, 0.2268, 0.7644], ["O", 0.1511, 0.9678, 0.9063], ["O", 0.9556, 0.948, 0.6538], ["Ho", 0.0825, 0.6314, 0.8085], ["O", 0.2363, 0.303, 0.7149], ["O", 0.0545, 0.5412, 0.765], ["O", 0.4182, 0.301, 0.819], ["O", 0.155, 0.8054, 0.9588], ["Dy", 0.2615, 0.6506, 0.8703], ["O", 0.8297, 0.6749, 0.8999], ["O", 0.2359, 0.5395, 0.8272], ["O", 0.9669, 0.1605, 0.7181], ["O", 0.3703, 0.6802, 0.9587], ["Dy", 0.6667, 0.2107, 0.9343], ["Dy", 0.173, 0.6606, 0.6763], ["O", 0.17, 0.2839, 0.7727], ["Dy", 0.0004, 0.3356, 0.93], ["O", 0.075, 0.7143, 0.7163], ["Dy", 0.2053, 0.3202, 0.8196], ["Ho", 0.5141, 0.9844, 0.8664], ["O", 0.1841, 0.1493, 0.8535], ["O", 0.6532, 0.8519, 0.7794], ["O", 0.6815, 0.3295, 0.6552], ["Ho", 0.0723, 0.3624, 0.7434], ["Ho", 0.8501, 0.5206, 0.8707], ["O", 0.3284, 0.1317, 0.9586], ["Dy", 0.8309, 0.2944, 0.678], ["Dy", 0.8591, 0.8722, 0.9308], ["O", 0.1344, 0.0126, 0.7028], ["Ho", 0.1807, 0.1603, 0.931], ["O", 0.9503, 0.7183, 0.7919], ["Dy", 0.6819, 0.7268, 0.6736], ["Dy", 0.6379, 0.6839, 0.7456], ["O", 0.852, 0.407, 0.9087], ["Ho", 0.982, 0.6392, 0.9364], ["Ho", 0.6235, 0.5012, 0.9286], ["O", 0.2891, 0.1684, 0.6544], ["O", 0.3028, 0.7873, 0.7893], ["Ho", 0.1107, 0.0894, 0.7437], ["O", 0.9874, 0.2253, 0.8277], ["O", 0.8024, 0.6835, 0.713], ["O", 0.6725, 0.1116, 0.7121], ["O", 0.4805, 0.0301, 0.6537], ["O", 0.5374, 0.6391, 0.9087], ["O", 0.7004, 0.8458, 0.9605], ["Ho", 0.3413, 0.5019, 0.9328], ["O", 0.0007, 0.1558, 0.9074], ["O", 0.6484, 0.8654, 0.6497], ["Ho", 0.5422, 0.8319, 0.9319], ["O", 0.8524, 0.4541, 0.8247], ["O", 0.6276, 0.4398, 0.8643], ["O", 0.5156, 0.0014, 0.9566], ["O", 0.8238, 0.1846, 0.9577], ["Ho", 0.6584, 0.7246, 0.8685], ["Ho", 0.9052, 0.0861, 0.8655], ["O", 0.382, 0.336, 0.9094], ["O", 0.3806, 0.8366, 0.9012], ["O", 0.0851, 0.6924, 0.8581], ["O", 0.4901, 0.7735, 0.8513], ["O", 0.1687, 0.3293, 0.958], ["O", 0.3554, 0.6712, 0.6564], ["O", 0.4987, 0.5022, 0.962], ["O", 0.8063, 0.4162, 0.7162], ["O", 0.6598, 0.4794, 0.7628], ["O", 0.6512, 0.6541, 0.8209], ["Dy", 0.5481, 0.9261, 0.6836], ["O", 0.9936, 0.4889, 0.6555], ["Ho", 0.3495, 0.0692, 0.6857], ["Ho", 0.776, 0.0229, 0.7428], ["Ho", 0.6407, 0.4508, 0.8118], ["O", 0.3468, 0.0144, 0.8469], ["O", 0.4346, 0.56, 0.7693], ["O", 0.8287, 0.6701, 0.958], ["Ho", 0.4178, 0.247, 0.8705], ["Dy", 0.8108, 0.2442, 0.8121], ["Dy", 0.3351, 0.48, 0.6828], ["O", 0.7231, 0.1094, 0.8507], ["O", 0.6507, 0.8361, 0.713], ["O", 0.0159, 0.008, 0.96]]}, "definitions": "The barrier for holes is the channel's valence edge less the insulator's, and that for electrons is the insulator's conduction edge less the channel's. By our own rule, the glass's valence edge passes over one filled level for every 20 anions, which in oxides usually puts it 0.2 to 0.7 eV under the highest, and with nitrogen can put it further. Its conduction edge passes over up to as many empty levels that are spread over fewer than ten atoms.", "run_times": ["r²SCAN and HSE06 on the channel's crystal in our DFT code (4 atoms): 11 s on 16 vCPUs (Intel Xeon).", "melt, quench and vibrations of the glass with PET-MAD, 6 runs (100 atoms): 1,720 to 2,027 s each on 4 vCPUs (AMD EPYC).", "r²SCAN relaxation of the glass in our DFT code, 6 runs (100 atoms): 150 to 408 s each on 16 vCPUs (Intel Xeon).", "levels of the glass in our DFT code, once with HSE06 and twice with dielectric-dependent PBE0, 6 runs (100 atoms): 287 to 446 s each on 16 vCPUs (Intel Xeon).", "melt and quench of the insulator on the channel with PET-MAD, 10 runs (277 atoms): 789 to 1,380 s each on 16 vCPUs (AMD EPYC, Intel Xeon).", "r²SCAN relaxation of the stack in our DFT code, 10 runs (367 atoms): 320 to 744 s each on 16 vCPUs (AMD EPYC, Intel Xeon)."]}